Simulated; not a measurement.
{"formula": "Sc3RhGa3Sn2", "space_group": "P-62m", "property": "plasma frequency and Fermi velocity", "method": {"name": "r²SCAN", "program": "The DFT code and BoltzTraP2 26.3.1", "known_error": "In our tests on 28 metals, its plasma frequencies missed the measured ones by 13% in the median and were mostly too high, most of all in the magnets Fe and FeSn, at 1.7 and 2.6 times the measured."}, "notes": ["BoltzTraP2 interpolated the bands from 126 irreducible k-points. The sums over the Fermi surface are at 300 K, without spin–orbit coupling. The plasma frequency is Drude's, unscreened. All electrons are taken to have one mean free path λ, which isn't calculated. Correlations that make electrons heavier are left out."], "values": {"plasma_frequency_eV": 2.91, "rms_fermi_velocity_1e5_m_per_s": 4.75, "resistivity_times_mean_free_path_1e-16_ohm_m2": 28.2, "lowest_plasma_frequency_eV": 2.89, "highest_plasma_frequency_eV": 2.96, "resistivity_times_mean_free_path_along_best_axis_1e-16_ohm_m2": 24.3, "resistivity_times_mean_free_path_along_worst_axis_1e-16_ohm_m2": 30.6}, "structure": {"cell": {"a": 6.983, "c": 4.137}, "sites": [["Sc", "3f", 0.3875, 0, 0], ["Rh", "1a", 0, 0, 0], ["Ga", "3g", 0.7724, 0, 0.5], ["Sn", "2d", "1/3", "2/3", 0.5]], "relaxed_in": "r²SCAN", "starting_structure": "a calculated one from the Alexandria database"}, "ground_state": {"method": "r²SCAN", "program": "dft", "energy_above_hull_meV_per_atom": 44, "magnetic_order": "none"}, "notes_on_the_results": {"notes": ["The plasma frequency is 2.89 eV in the ab plane and 2.96 along c, with a root mean square of 2.91. On their own k-mesh, these sums have 0.28 states per eV and atom at the Fermi level.", "The resistivity times λ is 30.6 × 10⁻¹⁶ Ω m² in the ab plane and 24.3 along c, with a harmonic mean of 28.2."]}, "run_times": {"this_property": ["r²SCAN single point with band energies (9 atoms, 360 k-points, bands at 48 k-points): 23 s on 4 vCPUs (AMD EPYC).", "r²SCAN single point with band energies, 2 runs (9 atoms, 360 k-points): 12 s (bands at 126 k-points) and 21 s (bands at 320 k-points) on 16 vCPUs (AMD EPYC).", "BoltzTraP2, band interpolation and Boltzmann transport, 2 runs (9 atoms, 6 bands): 4 s (48 irreducible k-points) and 5 s (126 irreducible k-points) on 4 vCPUs (AMD EPYC).", "Together these used 11 vCPU-minutes."]}}